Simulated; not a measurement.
{"formula": "CuInS2", "space_group": "P-4m2", "property": "thermal expansion", "method": {"name": "the quasi-harmonic approximation to first order (Grüneisen's relation), by finite displacements in r²SCAN", "program": "The DFT code for the forces and stresses, with our own scripts for the phonons and their sums", "known_error": "In our test of r²SCAN on 31 insulators without moments, mostly simple and all bonded in three dimensions, the mean coefficient near 300 K was typically 9% from the measured one, and nine in ten were within 20%, while the seven whose axes were compared, all uniaxial, were typically 1 × 10⁻⁶/K off along an axis and 4 at worst, which a crystal that expands more may exceed."}, "notes": ["The phonons are frozen waves at 8 special wavevectors, in supercells of up to 24 atoms, with the crystal pulled and pushed by up to 0.8%.", "The modes and the stiffness are kept as at 0 K, so above 300 K a real crystal's coefficient usually rises further than these do.", "The full quasi-harmonic approximation, which lets the crystal soften as it swells and here, as a simplification, takes each frequency as a straight line in the strain, tends to overshoot in insulators.", "The listed modes are at the volume of 0 K, and their Grüneisen parameters are for pressure from all sides. A single mode's is less sure than a group's, above all at a low frequency.", "Left out are defects, melting and other changes of phase, and any anharmonicity beyond the modes' shift with strain.", "A mean coefficient is over the directions, and at one temperature unless a range is named. The bulk moduli are Reuss's bound. Those at 0 and 300 K are the static lattice's at those temperatures' volumes, so they have only the softening that comes from swelling. The modes are grouped by frequency, and their Grüneisen parameters are weighted by heat capacity. Those, the thermal pressures and any compliances are at the volume of 0 K with zero-point motion, and the mean coefficient is the thermal pressure over three times the modulus there.", "Wavevectors q are in the reciprocal axes of the conventional cell.", "The remaining notes are on the crystal's structure and ground state.", "r²SCAN puts Cu's and Ag's filled d levels too high, so such a compound's gap is typically 0.6 to 1.1 eV too narrow, and can close."], "structure": {"cell": {"a": 3.932, "c": 5.49}, "sites": [["Cu", "1a", 0, 0, 0], ["In", "1c", 0.5, 0.5, 0.5], ["S", "2g", 0, 0.5, 0.2222]], "relaxed_in": "r²SCAN", "starting_structure": "a calculated one from the Open Quantum Materials Database"}, "values": {"mean_linear_expansion_at_300_K_1e-6_per_K": 9.0, "expansion_by_axis_at_300_K_1e-6_per_K": {"a": 9.0, "b": 9.0, "c": 9.0}, "thermal_pressure_by_axis_at_300_K_MPa_per_K": {"a": 2.0, "b": 2.0, "c": 1.9}, "compliances_at_0_K_per_TPa": {"S11 + S12": 12.6, "S13": -8.29, "S33": 21.7}, "mean_linear_expansion_by_temperature_1e-6_per_K": {"100 K": 4.0, "200 K": 7.8, "300 K": 9.0, "400 K": 9.5, "500 K": 9.7, "700 K": 9.9, "1000 K": 10.1, "1300 K": 10.1}, "mean_linear_expansion_from_300_to_1000_K_1e-6_per_K": 9.8, "fully_quasi_harmonic_expansion_at_300_K_1e-6_per_K": 9.4, "mean_gruneisen_parameter_at_300_K": 1.1, "mean_frequency_by_half_of_the_modes_cm-1": {"lower": 89, "upper": 287}, "gruneisen_parameter_by_half_of_the_modes": {"lower": 0.5, "upper": 1.8}, "part_of_mean_expansion_by_half_of_the_modes_1e-6_per_K": {"lower": 2.1, "upper": 6.9}, "thermal_pressure_at_300_K_MPa_per_K": 2.0, "zero_point_swelling_percent_of_volume": 0.55, "volume_at_300_K_Å3_per_atom": 21.44, "density_at_300_K_g_per_cm3": 4.7, "static_bulk_modulus_GPa": 74, "bulk_modulus_at_0_K_GPa": 72, "bulk_modulus_at_300_K_GPa": 71, "heat_capacity_at_constant_pressure_at_300_K_J_per_K_mol_atoms": 23.1, "specific_heat_at_300_K_J_per_g_K": 0.382, "calculated_wavevectors": [{"at": "q = (1/6, 0, 0)", "percent_of_zone": 7.4, "modes_as_cm-1_and_gruneisen_parameter": [[24, -0.9], [38, -0.1], [67, -1.0], [67, 1.4], [82, 0.1], [133, 2.4], [224, 2.97], [248, 2.44], [283, 1.47], [296, 1.5], [298, 1.49], [337, 1.25]]}, {"at": "q = (1/6, 0, 1/3)", "percent_of_zone": 14.8, "modes_as_cm-1_and_gruneisen_parameter": [[46, -1.0], [50, 0.0], [64, -0.8], [77, 0.2], [102, 1.4], [126, 2.1], [230, 2.96], [240, 2.52], [273, 1.66], [297, 1.43], [303, 1.44], [332, 1.3]]}, {"at": "X", "percent_of_zone": 3.7, "modes_as_cm-1_and_gruneisen_parameter": [[56, -0.9], [59, -0.8], [81, 1.1], [85, 0.2], [132, 2.6], [135, 0.9], [233, 2.96], [272, 1.98], [281, 1.53], [294, 1.42], [298, 1.58], [346, 1.31]]}, {"at": "q = (1/2, 0, 1/3)", "percent_of_zone": 7.4, "modes_as_cm-1_and_gruneisen_parameter": [[51, -1.5], [56, -1.2], [64, -0.6], [69, 0.0], [135, 2.5], [138, 1.2], [230, 3.02], [262, 1.91], [288, 1.54], [292, 1.42], [305, 1.65], [334, 1.34]]}, {"at": "q = (1/3, 1/6, 0)", "percent_of_zone": 14.8, "modes_as_cm-1_and_gruneisen_parameter": [[61, -0.4], [66, 0.0], [78, -0.1], [89, 0.7], [119, 1.5], [136, 2.2], [240, 2.66], [265, 2.09], [284, 1.55], [291, 1.56], [306, 1.47], [341, 1.29]]}, {"at": "q = (1/3, 1/6, 1/3)", "percent_of_zone": 29.6, "modes_as_cm-1_and_gruneisen_parameter": [[59, -0.6], [68, -0.3], [71, 0.0], [85, 0.6], [127, 1.8], [133, 2.0], [241, 2.63], [257, 2.06], [283, 1.72], [299, 1.52], [307, 1.41], [334, 1.33]]}, {"at": "q = (1/2, 1/3, 0)", "percent_of_zone": 7.4, "modes_as_cm-1_and_gruneisen_parameter": [[68, -0.4], [71, -1.1], [84, 0.0], [84, 0.3], [143, 2.2], [145, 1.8], [252, 2.39], [280, 1.87], [290, 1.62], [297, 1.64], [313, 1.42], [333, 1.31]]}, {"at": "q = (1/2, 1/3, 1/3)", "percent_of_zone": 14.8, "modes_as_cm-1_and_gruneisen_parameter": [[71, 0.1], [71, -0.7], [89, 0.7], [91, 0.2], [140, 2.2], [142, 1.7], [257, 2.23], [272, 1.94], [294, 1.64], [302, 1.66], [308, 1.3], [338, 1.38]]}]}, "measured": ["Measured on CuInS2 (I-42d): bulk modulus 75 GPa.", "Measured on CuInS2 (chalcopyrite, I-42d): bulk modulus 71.1 GPa.", "Measured on CuInS2 (chalcopyrite, I-42d): density 4.71 g/cm³.", "Measured on CuInS2 (chalcopyrite, I-42d): density 4.75 g/cm³.", "Measured on InCuS2 (I-42d): volume 21.04 Å³/atom (diffraction).", "Measured on InCuS2 (I-42d): volume 21.22 Å³/atom (diffraction)."], "ground_state": {"method": "r²SCAN", "program": "dft", "energy_above_hull_meV_per_atom": 0, "magnetic_order": "none"}, "notes_on_the_results": {"notes": ["As a check, a set that samples the zone more coarsely (6 special wavevectors, in supercells of up to 16 atoms) gives a mean coefficient of 9.3 × 10⁻⁶/K and a mean Grüneisen parameter of 1.13. Along an axis the two sets' coefficients differ by up to 0.6 × 10⁻⁶/K. Both sets were chosen by the learned potentials PET-OMAD and PET-MAD, which give 6.8 and 6.7 × 10⁻⁶/K for the mean coefficient, on structures that the potentials relaxed and DFT didn't.", "In the coarser set of wavevectors, the Grüneisen parameters of the groups of modes differ by up to 0.07, and their mean frequencies by up to 1%.", "Modes with a negative Grüneisen parameter cancel 10% of what the rest adds to the mean coefficient. In the coarser set that share is 8%.", "In DFT the crystal has no imaginary mode at the wavevectors that were calculated for these numbers, near the volume that zero-point motion gives it. It is stable throughout the zone in the learned potentials PET-OMAD, PET-MAD and PET-OMat, on structures that the potentials relaxed and DFT didn't.", "A separate calculation of its harmonic spectrum, by frozen waves, found no imaginary mode at its own wavevectors."]}, "run_times": {"this_property": ["The learned potential PET-OMAD, relaxation, and quasi-harmonic phonons in supercells (4-atom unit cell): 53 s on 4 vCPUs (AMD EPYC).", "The learned potential PET-MAD, relaxation, and quasi-harmonic phonons in supercells (4-atom unit cell): 73 s on 4 vCPUs (AMD EPYC).", "The learned potential PET-OMat, relaxation, and quasi-harmonic phonons in supercells (4-atom unit cell): 49 s on 4 vCPUs (AMD EPYC).", "r²SCAN single point, 12 runs (4 atoms, 640 k-points): 8 to 11 s each on 4 vCPUs (AMD EPYC), summing to 1.7 min.", "r²SCAN single point, 272 runs: from 10 s (8 atoms, 320 k-points) to 90 s (24 atoms, 132 k-points) on 16 vCPUs, summing to 3.0 h.", "Together these used 49 vCPU-hours."]}}